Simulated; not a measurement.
{"material": "ZrO2 with La on 3.12% of the cation sites and Nb on 3.12% of the cation sites, stress-free", "wanted": "its permittivity, stiffness and piezoelectric constants", "series": ["Fluorite oxides with 1 La on cation sites and 1 Nb on cation sites, in a cell of 32 formula units, stress-free: the host changes", "ZrO2 with 1 X on cation sites and 1 Nb on cation sites, in a cell of 32 formula units, stress-free: the element X changes", "ZrO2 with 1 La on cation sites and 1 X on cation sites, in a cell of 32 formula units, stress-free: the element X changes", "ZrO2 with n La on cation sites and n Nb on cation sites, in a cell of 32 formula units, stress-free: the number n changes"], "method": "Plane-wave PAW DFT in our DFT code, at 0 K, in a neutral periodic cell of 32 formula units, Zr30LaNbO64, with a smooth cutoff centred at 570 eV (510 in HSE06). Structures were searched with the learned potential PET-MAD, and relaxed on the forces of r²SCAN+rVV10. The cations are in one fixed quasi-random arrangement. The search for the tetragonal phase leans against forms in which Hf and Zr lose their eighth bond, so such a form can lie lower. The cell's edges are relaxed and its angles held, but for the monoclinic one. Values in r²SCAN, PBEsol, LDA and HSE06 are each relaxed again in that functional, on its own lattice. Gaps are between the last filled and the first empty level on four k-points that include Γ, after a search for lower electronic states. Optical permittivities and Born charges are by perturbation theory, on k-points that our DFT code refines. The ions' harmonic response, the stiffness and the Berry phases are by finite differences on the k-point (¼, ¼, ¼), and in HSE06 on those four points.", "definitions": "Permittivities are relative and at fixed strain, stiffnesses are at fixed field, and piezoelectric constants are the proper ones. All are those of one domain, with no part from moving walls, hopping defects or a change of phase. Axes 1, 2 and 3 are x, y and z, which lie along or near each cell's a, b and c. In the polar phase a is the long axis, and c points along the polarisation as counted from the fluorite structure. The tetragonal phase has a cell like the fluorite's, and its fourfold axis is that of its largest shift, which is usually a. d33f is along c, with the plane across it clamped. A mean is a third of the trace. The effective polar frequency is that at which one vibration with all the Born charges' strength would give the ions' part of the permittivity. The shifts are means along axis 3, for a field or a strain along it, and linearity is tested only there. Coordinations are Hoppe's effective ones.", "known_errors": ["Mean errors of r²SCAN+rVV10 against measurements at room temperature, with marks that were set beforehand: monoclinic and polar fluorites' static permittivity, 17% on 4 values (mark 25%); bulk yttria-stabilised zirconia's static permittivity, 21% on 4 values (mark 20%) and 44% on 1 change with doping, which misses; doped tetragonal and cubic films' static permittivity, 41% on 6 values (mark 25%), which misses; yttria-stabilised zirconia's optical permittivity, 9% on 1 value (mark 10%).", "For HfO2 and its alloys alone, the sizes were off by these amounts: static permittivity −31 to +145% (8 values).", "For ZrO2 and its alloys alone, the sizes were off by these amounts: static permittivity −11 to +27% (6 values); optical permittivity +9% (1 value).", "Laboratories differ by up to about half on these permittivities. Stiffnesses, piezoelectric constants, strained films and uncompensated vacancies weren't checked against measurements.", "Against denser k-meshes, in one or two doped cells, the semilocal permittivities, stiffnesses and e33 moved by 0.2% at most, and the shears' e by under 2%, but the one k-point splits tetragonal HfO2's two equal principal values by up to 6%.", "In 16 polar cells VASP, along our DFT code's patterns of shifts, differed on average by 2.9% in the ions' part of ε33, 3.7% in e33 and 0.6% in C33.", "In 3 doped hafnias, the standard deviation between two or three quasi-random arrangements was 0 to 2% in the monoclinic phase's mean static permittivity, 1 to 5% in the polar one's, 18 to 39% in the tetragonal one's and 7 to 43% in e33.", "In 5 doped zirconias, the standard deviation between two or three quasi-random arrangements was 0 to 1% in the monoclinic phase's mean static permittivity, 1 to 10% in the polar one's, 2 to 7% in the tetragonal one's and 3 to 32% in e33."], "phases": {"polar orthorhombic (Pca2₁)": {"mean_static_permittivity": {"r²SCAN+rVV10": 26.3, "r²SCAN": 27.2, "PBEsol": 27.6, "LDA": 25.7, "HSE06": 26.2}, "static_permittivity_11_22_33": {"r²SCAN+rVV10": [22.2, 28.3, 28.3], "r²SCAN": [22.7, 29.6, 29.4], "PBEsol": [23.5, 30.4, 29.0], "LDA": [22.1, 28.0, 26.9], "HSE06": [21.7, 28.4, 28.3]}, "mean_optical_permittivity": {"r²SCAN+rVV10": 5.09, "r²SCAN": 5.07, "PBEsol": 5.56, "LDA": 5.54, "HSE06": 4.71}, "e33_C_per_m2": {"r²SCAN+rVV10": -1.83, "r²SCAN": -1.65, "PBEsol": -1.7, "LDA": -1.94, "HSE06": -1.56}, "e31_C_per_m2": {"r²SCAN+rVV10": -2.0, "r²SCAN": -2.34, "PBEsol": -1.84, "LDA": -1.41, "HSE06": -2.45}, "e32_C_per_m2": {"r²SCAN+rVV10": -1.96, "r²SCAN": -1.96, "PBEsol": -1.83, "LDA": -1.73, "HSE06": -1.86}, "e15_C_per_m2": {"r²SCAN+rVV10": -0.27, "r²SCAN": -0.34, "PBEsol": -0.27, "LDA": -0.19, "HSE06": -0.37}, "e24_C_per_m2": {"r²SCAN+rVV10": 0.78, "r²SCAN": 0.79, "PBEsol": 0.83, "LDA": 0.82, "HSE06": 0.69}, "d33_pm_per_V": {"r²SCAN+rVV10": -3.1, "r²SCAN": -2.2, "PBEsol": -2.9, "LDA": -4.0, "HSE06": -1.9}, "d31_pm_per_V": {"r²SCAN+rVV10": -3.7, "r²SCAN": -5.6, "PBEsol": -3.4, "LDA": -1.3, "HSE06": -6.4}, "d32_pm_per_V": {"r²SCAN+rVV10": -2.8, "r²SCAN": -2.6, "PBEsol": -2.7, "LDA": -2.6, "HSE06": -2.2}, "d15_pm_per_V": {"r²SCAN+rVV10": -3.2, "r²SCAN": -4.3, "PBEsol": -3.4, "LDA": -2.1, "HSE06": -4.8}, "d24_pm_per_V": {"r²SCAN+rVV10": 9.2, "r²SCAN": 9.5, "PBEsol": 10.5, "LDA": 9.8, "HSE06": 8.0}, "d33f_pm_per_V": {"r²SCAN+rVV10": -5.14, "r²SCAN": -4.53, "PBEsol": -4.88, "LDA": -5.44, "HSE06": -4.1}, "C11_C22_C33_GPa": {"r²SCAN+rVV10": [351, 378, 359], "r²SCAN": [323, 376, 365], "PBEsol": [343, 367, 350], "LDA": [383, 386, 358], "HSE06": [315, 391, 382]}, "C23_C13_C12_GPa": {"r²SCAN+rVV10": [125, 103, 138], "r²SCAN": [125, 94, 125], "PBEsol": [125, 106, 138], "LDA": [133, 123, 161], "HSE06": [129, 90, 122]}, "C44_C55_C66_GPa": {"r²SCAN+rVV10": [85, 85, 121], "r²SCAN": [83, 78, 114], "PBEsol": [79, 80, 115], "LDA": [84, 89, 125], "HSE06": [86, 76, 115]}, "Hill_bulk_and_shear_moduli_GPa": {"r²SCAN+rVV10": [202, 104], "r²SCAN": [194, 101], "PBEsol": [199, 99], "LDA": [217, 106], "HSE06": [195, 103]}, "gap_eV": {"r²SCAN+rVV10": 3.55, "r²SCAN": 3.57, "PBEsol": 3.13, "LDA": 3.13, "HSE06": 4.77}, "lattice_constants_A": {"r²SCAN+rVV10": [5.284, 5.078, 5.099], "r²SCAN": [5.302, 5.089, 5.115], "PBEsol": [5.269, 5.067, 5.087], "LDA": [5.224, 5.033, 5.047], "HSE06": [5.285, 5.073, 5.1]}, "what_explains_them_in_r²SCAN+rVV10": {"volume_per_cation_site_A3": 34.21, "density_g_per_cm3": 6.057, "by_element": {"La": {"coordination": 6.8, "bond_A": 2.369, "bader_charge_e": 2.15, "mean_born_charge_e": 4.37, "shift_against_O_pm_per_MV_per_cm": 1.24, "shift_against_O_pm_per_percent_of_strain": -2.6}, "Zr": {"coordination": 6.7, "bond_A": 2.147, "bader_charge_e": 2.69, "mean_born_charge_e": 5.39, "shift_against_O_pm_per_MV_per_cm": 0.95, "shift_against_O_pm_per_percent_of_strain": -1.28}, "Nb": {"coordination": 6.4, "bond_A": 2.044, "bader_charge_e": 2.87, "mean_born_charge_e": 6.24, "shift_against_O_pm_per_MV_per_cm": 0.89, "shift_against_O_pm_per_percent_of_strain": -1.17}, "O": {"coordination": 3.3, "bond_A": 2.144, "bader_charge_e": -1.34, "mean_born_charge_e": -2.69}}, "largest_shear_stress_that_the_held_shape_leaves_GPa": 0.4, "anions'_mean_polar_shift_A": 0.285, "effective_polar_frequency_per_cm": 297, "ions'_part_of_the_permittivity_33": {"linear": 23.3, "between fields of ±1 MV/cm": 23.3}, "with_the_ions_clamped": {"e33_C_per_m2": 0.66, "C33_GPa": 418}, "ions'_part_of_e33_C_per_m2": {"linear": -2.49, "between strains of ±0.5%": -2.49}}}, "tetragonal (P4₂/nmc)": {"mean_static_permittivity": {"r²SCAN+rVV10": 49.9, "r²SCAN": 57.7, "PBEsol": 53.1, "LDA": 40.9, "HSE06": 54.1}, "static_permittivity's_principal_values": {"r²SCAN+rVV10": [19.2, 61.8, 68.7], "r²SCAN": [18.9, 72.7, 81.6], "PBEsol": [20.7, 64.9, 73.7], "LDA": [21.7, 46.4, 54.5], "HSE06": [19.3, 68.0, 74.8]}, "mean_optical_permittivity": {"r²SCAN+rVV10": 5.12, "r²SCAN": 5.08, "PBEsol": 5.6, "LDA": 5.61, "HSE06": 4.74}, "Hill_bulk_and_shear_moduli_GPa": {"r²SCAN+rVV10": [188, 67]}, "gap_eV": {"r²SCAN+rVV10": 3.83, "r²SCAN": 3.85, "PBEsol": 3.4, "LDA": 3.36, "HSE06": 5.08}, "lattice_constants_A": {"r²SCAN+rVV10": [5.223, 5.102, 5.095], "r²SCAN": [5.252, 5.112, 5.107], "PBEsol": [5.198, 5.09, 5.082], "LDA": [5.126, 5.054, 5.044], "HSE06": [5.229, 5.095, 5.089]}, "share_of_Hf_and_Zr_with_eight_bonds_of_those_that_vacancies_allow": {"r²SCAN+rVV10": 1.0, "r²SCAN": 1.0, "PBEsol": 1.0, "LDA": 1.0, "HSE06": 1.0}, "what_explains_them_in_r²SCAN+rVV10": {"volume_per_cation_site_A3": 33.94, "density_g_per_cm3": 6.103, "by_element": {"La": {"coordination": 7.8, "bond_A": 2.398, "bader_charge_e": 2.15, "mean_born_charge_e": 4.26, "shift_against_O_pm_per_MV_per_cm": 1.92}, "Zr": {"coordination": 6.6, "bond_A": 2.153, "bader_charge_e": 2.7, "mean_born_charge_e": 5.46, "shift_against_O_pm_per_MV_per_cm": 2.5}, "Nb": {"coordination": 4.2, "bond_A": 1.913, "bader_charge_e": 2.83, "mean_born_charge_e": 6.02, "shift_against_O_pm_per_MV_per_cm": 3.24}, "O": {"coordination": 3.2, "bond_A": 2.149, "bader_charge_e": -1.34, "mean_born_charge_e": -2.72}}, "anions'_mean_tetragonal_shift_along_a_b_c_A": [0.26, 0.06, 0.0], "effective_polar_frequency_per_cm": 206, "ions'_part_of_the_permittivity_33": {"linear": 62.4, "between fields of ±1 MV/cm": 62.2}}}, "monoclinic (P2₁/c)": {"mean_static_permittivity": {"r²SCAN+rVV10": 20.7, "r²SCAN": 21.1, "PBEsol": 21.6, "LDA": 20.3, "HSE06": 20.2}, "static_permittivity's_principal_values": {"r²SCAN+rVV10": [16.7, 21.9, 23.6], "r²SCAN": [17.1, 22.1, 24.1], "PBEsol": [17.4, 22.6, 24.7], "LDA": [16.4, 21.2, 23.2], "HSE06": [16.8, 20.9, 23.0]}, "mean_optical_permittivity": {"r²SCAN+rVV10": 4.95, "r²SCAN": 4.9, "PBEsol": 5.36, "LDA": 5.36, "HSE06": 4.54}, "Hill_bulk_and_shear_moduli_GPa": {"r²SCAN+rVV10": [158, 91]}, "gap_eV": {"r²SCAN+rVV10": 3.52, "r²SCAN": 3.47, "PBEsol": 3.07, "LDA": 3.11, "HSE06": 4.62}, "lattice_constants_A": {"r²SCAN+rVV10": [5.287, 5.14, 5.247], "r²SCAN": [5.337, 5.168, 5.24], "PBEsol": [5.3, 5.142, 5.225], "LDA": [5.237, 5.097, 5.196], "HSE06": [5.341, 5.166, 5.207]}, "what_explains_them_in_r²SCAN+rVV10": {"angles_deg": [90.0, 90.0, 98.9], "volume_per_cation_site_A3": 35.22, "density_g_per_cm3": 5.882, "by_element": {"La": {"coordination": 6.7, "bond_A": 2.355, "bader_charge_e": 2.14, "mean_born_charge_e": 4.33, "shift_against_O_pm_per_MV_per_cm": 0.6}, "Zr": {"coordination": 6.7, "bond_A": 2.144, "bader_charge_e": 2.68, "mean_born_charge_e": 5.32, "shift_against_O_pm_per_MV_per_cm": 0.59}, "Nb": {"coordination": 6.4, "bond_A": 2.046, "bader_charge_e": 2.87, "mean_born_charge_e": 6.28, "shift_against_O_pm_per_MV_per_cm": 0.67}, "O": {"coordination": 3.4, "bond_A": 2.143, "bader_charge_e": -1.34, "mean_born_charge_e": -2.66}}, "largest_shear_stress_that_the_held_shape_leaves_GPa": 0.5, "effective_polar_frequency_per_cm": 340, "ions'_part_of_the_permittivity_33": {"linear": 16.8, "between fields of ±1 MV/cm": 16.8}}}}, "changes": {"from": "ZrO2, stress-free", "the polar phase's mean static permittivity": {"r²SCAN+rVV10": 1.3, "r²SCAN": 1.4, "PBEsol": 1.2, "LDA": 1.2, "HSE06": 1.4, "methods_agree_on_the_sign": "yes"}, "the polar phase's e33, in C/m²": {"r²SCAN+rVV10": -0.17, "r²SCAN": -0.17, "PBEsol": -0.14, "LDA": -0.16, "HSE06": -0.15, "methods_agree_on_the_sign": "yes"}, "the polar phase's d33 with its plane clamped, in pm/V": {"r²SCAN+rVV10": -0.71, "r²SCAN": -0.63, "PBEsol": -0.59, "LDA": -0.68, "HSE06": -0.54, "methods_agree_on_the_sign": "yes"}, "the tetragonal phase's mean static permittivity": {"r²SCAN+rVV10": 1.2, "r²SCAN": 0.9, "PBEsol": 1.6, "LDA": 0.7, "HSE06": 1.8, "methods_agree_on_the_sign": "yes"}, "the monoclinic phase's mean static permittivity": {"r²SCAN+rVV10": 0.9, "r²SCAN": 1.0, "PBEsol": 1.0, "LDA": 0.8, "HSE06": 1.0, "methods_agree_on_the_sign": "yes"}}, "r²SCAN+rVV10_structure_of_the_polar_phase": {"cell_A": [[10.568, 0.0, 0.0], [0.0, 10.156, 0.0], [0.0, 0.0, 10.199]], "fractional_positions": {"La": "0.9932 0.9987 0.9971", "Zr": "0.9835 0.9914 0.4994; 0.0148 0.7546 0.7465; 0.0139 0.7582 0.2496; 0.9853 0.4916 0.0003; 0.9836 0.4907 0.5010; 0.0171 0.2583 0.7461; 0.0160 0.2623 0.2542; 0.7628 0.9890 0.7462; 0.7640 0.9920 0.2525; 0.7364 0.7603 0.0039; 0.7349 0.7574 0.4989; 0.7651 0.4922 0.2488; 0.7301 0.2588 0.0025; 0.7339 0.2575 0.4991; 0.4847 0.9917 0.9990; 0.4842 0.9925 0.5003; 0.5126 0.7572 0.7476; 0.5152 0.7598 0.2492; 0.4846 0.4923 0.0012; 0.4845 0.4933 0.4998; 0.5155 0.2568 0.7520; 0.5138 0.2590 0.2516; 0.2647 0.9885 0.7505; 0.2661 0.9913 0.2503; 0.2371 0.7543 0.9980; 0.2333 0.7583 0.4980; 0.2665 0.4888 0.7496; 0.2657 0.4932 0.2529; 0.2349 0.2628 0.0046; 0.2362 0.2571 0.4993", "Nb": "0.7658 0.4897 0.7520", "O": "0.8599 0.8455 0.8655; 0.8837 0.8543 0.6215; 0.8657 0.8571 0.3763; 0.8728 0.8460 0.1313; 0.9298 0.5811 0.8108; 0.8125 0.5872 0.5787; 0.9312 0.5914 0.3241; 0.8155 0.5879 0.0671; 0.8581 0.3594 0.8710; 0.8830 0.3569 0.6255; 0.8638 0.3582 0.3757; 0.8839 0.3588 0.1248; 0.9237 0.0944 0.7947; 0.8107 0.0860 0.5594; 0.9342 0.0907 0.3170; 0.8041 0.0979 0.0794; 0.6149 0.8853 0.8733; 0.6328 0.8918 0.6225; 0.6147 0.8930 0.3748; 0.6321 0.8970 0.1240; 0.6858 0.6437 0.8134; 0.5655 0.6603 0.5682; 0.6838 0.6598 0.3196; 0.5687 0.6593 0.0693; 0.6173 0.3966 0.8725; 0.6408 0.3968 0.6299; 0.6148 0.3946 0.3768; 0.6317 0.3947 0.1260; 0.6782 0.1549 0.8243; 0.5656 0.1614 0.5721; 0.6797 0.1609 0.3214; 0.5587 0.1641 0.0686; 0.3678 0.8543 0.8738; 0.3841 0.8555 0.6242; 0.3650 0.8567 0.3746; 0.3885 0.8573 0.1235; 0.4334 0.5913 0.8219; 0.3161 0.5910 0.5708; 0.4338 0.5924 0.3215; 0.3197 0.5911 0.0724; 0.3670 0.3557 0.8743; 0.3880 0.3566 0.6240; 0.3658 0.3573 0.3751; 0.3825 0.3573 0.1258; 0.4308 0.0896 0.8189; 0.3162 0.0900 0.5713; 0.4332 0.0910 0.3222; 0.3134 0.0885 0.0695; 0.1262 0.8786 0.8632; 0.1330 0.8929 0.6206; 0.1138 0.8941 0.3737; 0.1457 0.8799 0.1310; 0.1792 0.6477 0.8216; 0.0651 0.6581 0.5686; 0.1814 0.6585 0.3218; 0.0619 0.6620 0.0651; 0.1149 0.3890 0.8760; 0.1359 0.3922 0.6253; 0.1160 0.3951 0.3780; 0.1345 0.4084 0.1269; 0.1753 0.1500 0.8293; 0.0663 0.1616 0.5671; 0.1848 0.1599 0.3225; 0.0731 0.1829 0.0819"}}, "run_times": ["one phase's search with PET-MAD, and its r²SCAN+rVV10 relaxations in our DFT code, 6 runs (96 atoms): 171 to 477 s each on 8 vCPUs (AMD EPYC).", "r²SCAN+rVV10 relaxations and responses to fields and strains, for 3 phases, in our DFT code (96 atoms): 3,454 s on 16 vCPUs (AMD EPYC).", "the phases relaxed again in r²SCAN, in our DFT code, with steps from PET-MAD (96 atoms): 230 s on 8 vCPUs (AMD EPYC).", "r²SCAN relaxations and responses to fields and strains, for 3 phases, in our DFT code (96 atoms): 1,886 s on 16 vCPUs (AMD EPYC).", "the phases relaxed again in PBEsol, in our DFT code, with steps from PET-MAD (96 atoms): 132 s on 8 vCPUs (AMD EPYC).", "PBEsol relaxations and responses to fields and strains, for 3 phases, in our DFT code (96 atoms): 1,223 s on 16 vCPUs (AMD EPYC).", "the phases relaxed again in LDA, in our DFT code, with steps from PET-MAD (96 atoms): 165 s on 8 vCPUs (AMD EPYC).", "LDA relaxations and responses to fields and strains, for 3 phases, in our DFT code (96 atoms): 944 s on 16 vCPUs (AMD EPYC).", "HSE06 relaxations and responses to fields and strains, for 3 phases, in our DFT code (96 atoms): 395 s on one H200."]}